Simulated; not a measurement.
{"formula": "NbSe2IBr", "space_group": "P-1", "property": "refractive index and optical absorption", "method": {"name": "r²SCAN+rVV10 by independent particles, moved to HSE06's gap, without excitons, local fields, phonons or spin–orbit coupling", "program": "dft", "known_error": "In our tests on 54 crystals with direct gaps over 1.2 eV, it missed the refractive index measured below the gap by 3% on average, while Abbe numbers were about a quarter too high, and absorption near the edge was often only half the measured."}, "notes": ["Local fields would lower the index and the absorption most for light polarised perpendicular to its layers. In our tests on four layered semiconductors, that index less the one within the layers was 0.2 to 0.6 too high, so a large birefringence may be half the real one, and a small one many times too small or of the wrong sign. If p, d or f levels of I form a band edge, spin–orbit coupling mixes them, which can brighten a weak or forbidden transition, though not one that parity forbids, and can shrink the spread between polarisations.", "The onsets share the error of HSE06's gap. We have no test on such crystals, and in our tests on other compounds of early transition metals HSE06 was usually wider than the measured gap, mostly an edge of absorption, by 0.4 to 1.0 eV.", "Coordinates of k are in the reciprocal axes of the conventional cell.", "The remaining notes are on the crystal's structure and ground state.", "The gap in r²SCAN+rVV10 is typically 20 to 30% too narrow, by our tests."], "caution": "Some of these results are doubtful; see the notes after them.", "values": {"refractive_index_at_long_wavelengths": 2.66, "electronic_permittivity": 7.06, "refractive_index_at_589_nm": 2.94, "refractive_index_at_589_nm_by_polarisation": {"at 16° from c": 2.71, "nearly perpendicular to the bc plane": 3.02, "at 9° from b": 3.1}, "birefringence_at_long_wavelengths": 0.266, "birefringence_at_589_nm": 0.389, "abbe_number": null, "onset_of_direct_absorption_at_1_per_μm_eV": 2.03, "onset_above_band_gap_eV": 0.25, "onset_of_direct_absorption_at_10_per_μm_eV": 3.01, "direct_absorption_at_589_nm_per_μm": 1.2, "efficiency_of_an_ideal_solar_cell_0.5_μm_thick_by_direct_absorption_percent": 19.1}, "structure": {"cell": {"a": 6.782, "b": 6.975, "c": 7.712, "alpha": 112.53, "beta": 92.79, "gamma": 119.45}, "sites": [["Nb", "2i", 0.1291, 0.3825, -0.0009], ["Se", "2i", 0.0989, 0.6751, 0.3221], ["Se", "2i", 0.2388, 0.7099, 0.8715], ["I", "2i", 0.201, 0.1683, 0.247], ["Br", "2i", 0.4023, 0.2623, 0.7789]], "relaxed_in": "r²SCAN+rVV10", "starting_structure": "a calculated one, made by putting other elements into a structure from the Materials Project or the Crystallography Open Database and relaxing it with the learned potential PET-OMat"}, "ground_state": {"method": "r²SCAN+rVV10", "program": "dft", "energy_above_hull_meV_per_atom": 1, "magnetic_order": "none"}, "notes_on_the_results": {"notes": ["Every transition is moved up by 0.65 eV, which makes the least direct gap 1.82 eV, as in HSE06. The band gap in HSE06 is 1.79 eV, and without phonons nothing is absorbed between the two.", "The transition across r²SCAN+rVV10's least direct gap, at the zone-boundary point k = (0.5, −0.5, 0.5), is forbidden or nearly so: its Kane energy 2|p|²/m is under 0.01 eV. The first transition at that point whose mean Kane energy is 1 eV or more lies 2.32 eV higher.", "Some polarisation reaches 1 per μm at 1.93 eV, and at 2.49 eV all of them do, a spread of 0.56 eV. The first polarisation lies at 36° from b and the last nearly perpendicular to the ab plane, 78° apart. In between, the strongest absorption falls back to 1.8 per μm, at 2.20 eV.", "Up to 9 eV, the mean ε₂, smoothed by 0.1 eV, has peaks of 8.1 at 3.5 eV, 9.5 at 5.0 eV and 9.2 at 5.9 eV.", "Light of 589 nm lies above the direct gap, so the index there is the real part of a complex one, which we haven't tested and which can change fast with the wavelength. The mean index rises by 0.2410 from 656 to 486 nm, for an Abbe number of 8.1, which doesn't count, since the crystal absorbs at or near those wavelengths.", "Sunlight (AM1.5G) offers 20.0 mA/cm² above the band gap of 1.79 eV, of which a film 500 nm thick on a mirror, with no reflection at its front, absorbs 14.0. With only the radiative loss of a perfect absorber with that gap, a film's efficiency would be 19.1%."]}, "run_times": {"this_property": ["HSE06 single point with band energies (10 atoms, 60 k-points, bands at 9 k-points): 44 s on 16 vCPUs (Intel Xeon).", "r²SCAN+rVV10 single point with independent-particle optics (10 atoms, 4×4×4 k-mesh, 130 bands, k·p interpolation between the k-points): 2.2 min on 4 vCPUs (Intel Xeon).", "r²SCAN+rVV10 single point with independent-particle optics (10 atoms, 4×4×4 k-mesh, 1 k-point for the optics, 26 empty bands): 81 s on 4 vCPUs (Intel Xeon).", "Together these used 26 vCPU-minutes."]}}